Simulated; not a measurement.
{"property": "formation energy and charge levels of a defect in a 2D semiconductor or insulator", "host": "monolayer HfSe₂ (1T)", "formula": "HfSe2", "defect": "Si on a site of Se", "symbol": "Si_Se", "series": ["Atoms on a site of Se, in monolayer HfSe₂, with what is put in changing", "Monolayers with Si on the site of an anion, with the host changing"], "method": "Plane-wave PAW DFT in our DFT code, on a free-standing monolayer that repeats only in its plane, with no symmetry and no vibrations. r²SCAN+rVV10 made 97 rough relaxations in a cell of 36 sites at one k-point, from different sites, remade bonds, random moves and net spins, and from the lowest neutral shapes among 120 relaxations in the learned potential PET-MAD and in another. r²SCAN+rVV10 relaxed the lowest few at each charge in the main cell of 108 sites at Γ, and HSE06, which has no dispersion here, relaxed the lowest few of those, and each charge's shape at the next. r²SCAN+rVV10 also tried HSE06's lowest. rev-vdW-DF2 relaxed only r²SCAN+rVV10's lowest, or failing that HSE06's. Each of these three functionals has its own lattice, which is held. Forces were brought under 0.025 eV/Å. The charges from −2 to +2 were tried. The screened hybrid is a single point on HSE06's structure. It is r²SCAN with a share of exact exchange that follows the sheet's calculated screening, from 8% at short range to 100% at long range. Spin–orbit coupling is only in the values that name it, which are single points with any moment along the normal. Each listed charge's lowest state in the main cell was tested by our DFT code's search for lower electronic states. A charged cell is corrected to a lone defect by our own form of the dielectric-slab correction (after Komsa and others, Phys. Rev. X 4, 031044), with r²SCAN+rVV10's static polarisabilities and the far atoms' potentials.", "lab_check_and_known_error": "This kind missed its lab check for levels, sites and ionisation energies, and passed it for the type of doping. The levels were measured by tunnelling in Mo and W dichalcogenides on substrates, while these sheets are free, and are themselves uncertain by 0.1 to 0.35 eV. With spin–orbit shifts added, HSE06's one-electron levels missed 21 measured depths by 0.30 eV on average (14% of the gap, against a mark of 10%), mostly by being shallower, and ordered 87% of clearly different pairs rightly. Its charge transition levels missed 12 by 0.29 eV (15%), the screened hybrid's by 0.27 (14%), and both ordered only 55% rightly. HSE06 had the measured type of doping in 24 of 26 cases, and the site, shape or spin in 10 of 14, some of them measured on thicker crystals, and two hosts' ionisation energies missed by 3% on average. Before doubtful measurements were set aside those were 25 of 29, 10 of 15 and, for three hosts, 6%. No formation energy was checked against a measurement. In r²SCAN+rVV10, and mostly in Mo and W dichalcogenides, a cell about twice as large moved formation energies and levels by 0.02 eV on average (under 1% of the mean energy or gap), though a shallow carrier's can move by 0.2. In that functional VASP repeated 49 formation energies to 0.02 eV on average (0.7% of their mean size), and 99 levels to under 0.01 eV (0.3% of the gap). In 59 cases from across this kind, a search with three times the starts found an HSE06 state that was over 0.1 eV lower (4% of a typical gap) at 10 of 195 charges, by up to 0.85 eV, though at none in a Mo or W dichalcogenide.", "definitions": "A defect counts as named while its guests stay near their sites and no other atom leaves its own by most of a bond. Other defects of the same atoms, such as swaps, weren't searched in full. Charge transition levels are thermodynamic, between the lowest shapes and spins found at each charge, and include the weakly screened energy of charging a sheet in vacuum. Of the band gaps, only the screened hybrid's and G₀W₀'s have that energy too, so a level just beyond another method's edge (a negative depth) can be inside a free sheet's gap. The screened hybrid's depths can be a few tenths of an eV too large, as its gap is mostly wider than G₀W₀'s and lacks spin–orbit coupling. A substrate or a dielectric would narrow the gap, and make donors and acceptors shallower. A carrier spreads over the cell if its mean weight on the outer half of the atoms is over 60% of that on all. A charge that is only such a carrier isn't counted, and a method that doesn't hold a charge has no value for its levels. A defect that is positive at mid-gap acts as a donor, and one that is negative as an acceptor, while a neutral one may still be a deep trap. There two charges are given where a level lies within 0.1 eV, and a neutral defect's spread carrier counts as given up. The screening length is 2π times the in-plane polarisability. One-electron levels are Kohn–Sham eigenvalues above that method's valence band, aligned by the far atoms with no charge correction. They're among the ten bands on either side of the last filled one, less those that spread over the cell. Without spin or spin–orbit coupling each holds two electrons. HSE06's solid reservoirs have r²SCAN+rVV10's cells, which are scaled to its own minimum unless they hold layers, chains or molecules. In a limit that is rich in one of the host's elements, the monolayer sets the other's, and no further compound is considered. A method in which the monolayer is unstable against its elements has no such limits. Heights count from the bent sheet, and nearest atoms are in Å from the defect's middle, with z along the normal. Moments are Hirshfeld's. A small v is a vacancy.", "notes": ["In HSE06 the charge +1 is stable over less than 0.15 eV, which is within the method's error.", "In HSE06 the charge -2 is stable over less than 0.15 eV, which is within the method's error."], "host_values": {"lattice_constants_Å": {"HSE06": [3.771], "r²SCAN+rVV10": [3.755], "rev-vdW-DF2": [3.75]}, "bonds_in_HSE06_Å": {"Hf–Se": [2.68]}, "band_gap_eV": {"HSE06": 1.36, "screened hybrid": 2.06, "r²SCAN+rVV10": 0.95, "rev-vdW-DF2": 0.57, "r²SCAN+rVV10 with spin–orbit coupling": 0.78, "G₀W₀ from r²SCAN, on HSE06's structure": 2.03}, "valence_band_from_the_vacuum_eV": {"HSE06": -6.14, "screened hybrid": -6.49, "r²SCAN+rVV10": -5.9, "rev-vdW-DF2": -5.69, "r²SCAN+rVV10 with spin–orbit coupling": -5.71}, "static_screening_length_in_r²SCAN+rVV10_Å": 133.8, "formation_energy_eV_per_formula_unit": {"HSE06": -4.65, "r²SCAN+rVV10": -4.4, "rev-vdW-DF2": -3.82}}, "formation_energy_when_neutral_eV": {"from diamond-structure Si and solid Se (P3_121)": {"HSE06": 4.69, "r²SCAN+rVV10": 4.73, "rev-vdW-DF2": 4.1}, "on the two limits": "They are lower bounds, since a guest's own compounds with the host's elements may form first, which can raise them by several eV.", "Hf-rich, with Si from diamond-structure Si": {"HSE06": 2.36, "r²SCAN+rVV10": 2.53, "rev-vdW-DF2": 2.19}, "Se-rich, with Si from diamond-structure Si": {"HSE06": 4.69, "r²SCAN+rVV10": 4.73, "rev-vdW-DF2": 4.1}}, "charge_with_the_Fermi_level_at_mid_gap": {"HSE06": "+2 or +1", "screened hybrid": "+1 or 0", "r²SCAN+rVV10": "+1 or 0", "rev-vdW-DF2": "+1 or 0"}, "charges_stable_within_the_gap": {"HSE06": [2, 1, 0, -1, -2], "screened hybrid": [2, 1, 0, -1, -2]}, "charge_transition_levels": [{"transition": "(+2/+1)", "from_the_vacuum_eV": {"HSE06": -5.46, "screened hybrid": -5.58, "r²SCAN+rVV10": -5.57, "rev-vdW-DF2": -5.54, "r²SCAN+rVV10 with spin–orbit coupling": -5.57}, "above_the_valence_band_eV": {"HSE06": 0.67, "screened hybrid": 0.92, "r²SCAN+rVV10": 0.33, "rev-vdW-DF2": 0.16, "r²SCAN+rVV10 with spin–orbit coupling": 0.14}, "below_the_conduction_band_eV": {"HSE06": 0.69, "screened hybrid": 1.14, "r²SCAN+rVV10": 0.62, "rev-vdW-DF2": 0.41, "r²SCAN+rVV10 with spin–orbit coupling": 0.64}}, {"transition": "(+1/0)", "from_the_vacuum_eV": {"HSE06": -5.35, "screened hybrid": -5.37, "r²SCAN+rVV10": -5.38, "rev-vdW-DF2": -5.46, "r²SCAN+rVV10 with spin–orbit coupling": -5.37}, "above_the_valence_band_eV": {"HSE06": 0.78, "screened hybrid": 1.12, "r²SCAN+rVV10": 0.52, "rev-vdW-DF2": 0.23, "r²SCAN+rVV10 with spin–orbit coupling": 0.35}, "below_the_conduction_band_eV": {"HSE06": 0.58, "screened hybrid": 0.93, "r²SCAN+rVV10": 0.43, "rev-vdW-DF2": 0.34, "r²SCAN+rVV10 with spin–orbit coupling": 0.43}}, {"transition": "(0/-1)", "caution": "Some of these results are doubtful; see the notes after them.", "from_the_vacuum_eV": {"HSE06": -5.09, "screened hybrid": -5.26, "r²SCAN+rVV10": -5.26, "rev-vdW-DF2": -5.18, "r²SCAN+rVV10 with spin–orbit coupling": -5.24}, "above_the_valence_band_eV": {"HSE06": 1.04, "screened hybrid": 1.23, "r²SCAN+rVV10": 0.64, "rev-vdW-DF2": 0.51, "r²SCAN+rVV10 with spin–orbit coupling": 0.48}, "below_the_conduction_band_eV": {"HSE06": 0.32, "screened hybrid": 0.82, "r²SCAN+rVV10": 0.31, "rev-vdW-DF2": 0.06, "r²SCAN+rVV10 with spin–orbit coupling": 0.31}, "notes_on_the_results": {"caution": ["The defect overlaps its images, so this value depends on the cell's size. In r²SCAN+rVV10 it moves by -0.13 eV from Γ to the zone's boundary."]}}, {"transition": "(-1/-2)", "from_the_vacuum_eV": {"HSE06": -4.9, "screened hybrid": -4.94, "r²SCAN+rVV10": -4.93, "rev-vdW-DF2": -4.96, "r²SCAN+rVV10 with spin–orbit coupling": -4.92}, "above_the_valence_band_eV": {"HSE06": 1.23, "screened hybrid": 1.56, "r²SCAN+rVV10": 0.97, "rev-vdW-DF2": 0.73, "r²SCAN+rVV10 with spin–orbit coupling": 0.8}, "below_the_conduction_band_eV": {"HSE06": 0.13, "screened hybrid": 0.5, "r²SCAN+rVV10": -0.02, "rev-vdW-DF2": -0.16, "r²SCAN+rVV10 with spin–orbit coupling": -0.02}}], "agreement_of_the_methods": "HSE06, r²SCAN+rVV10 and rev-vdW-DF2 agree on the sign of the formation energy from the elements, and span 0.63 eV, or 13% of the largest. HSE06, screened hybrid, r²SCAN+rVV10 and rev-vdW-DF2 agree on its charge at mid-gap, though a level lies close to there. From the vacuum, the 4 functionals' (+2/+1) levels span 0.12 eV, or 9% of HSE06's gap. From the vacuum, the 4 functionals' (+1/0) levels span 0.11 eV, or 8% of HSE06's gap. From the vacuum, the 4 functionals' (0/-1) levels span 0.17 eV, or 12% of HSE06's gap. From the vacuum, the 4 functionals' (-1/-2) levels span 0.06 eV, or 4% of HSE06's gap.", "states": [{"charge": 2, "method": "HSE06", "net_spin_μB": 0, "structure": "One Si lies 0.66 Å inwards and 1.14 Å sideways from a site of Se, with 2 Se at 2.43 and 2.47 Å and 3 Hf at 2.57, 2.69 and 3.41 Å. From it, that site's other neighbours are 1 Hf at 3.64 Å. The sheet bends by 0.3 Å across the cell.", "Bader_charges_e": ["Si +0.12"], "one_electron_levels_in_the_gap_eV": {"HSE06": [], "r²SCAN+rVV10 with spin–orbit coupling": []}, "charge_correction_eV": 1.79, "nearest_atoms": ["Si -0.56 -0.13 0.73", "Se -2.88 0.20 1.35", "Se -1.20 -0.95 -1.50", "Hf -1.41 1.72 -0.84", "Hf 0.62 -2.44 0.02", "Hf 2.59 1.36 -0.33", "Se -1.37 -3.29 1.56", "Hf -3.21 -2.13 -0.03", "Se 4.17 0.22 1.47", "Se -1.32 3.39 1.10", "Se 2.32 -1.01 -1.46", "Se 2.31 3.37 1.31", "Se 2.46 -3.19 1.63", "Se 0.74 2.43 -2.00"], "next_states_found": [{"higher_by_eV": {"HSE06": 0.07}, "net_spin_μB": 0, "structure": "One Si lies 0.58 Å beyond the sheet's outer plane of atoms, bridging two atoms, with 2 Se at 2.48 Å and 2 Hf at 3.08 Å. A site of Se is empty, and around it Hf–Hf is 3.83 and 4.12 (×2) Å, against 3.77 Å in the perfect sheet. The sheet bends by 0.3 Å across the cell."}]}, {"charge": 1, "method": "HSE06", "net_spin_μB": 1, "structure": "One Si lies 0.62 Å inwards and 0.52 Å sideways from a site of Se, with 1 Se at 2.51 Å and 3 Hf at 2.62 (×2) and 2.94 Å.", "largest_moments_μB": ["Si 0.41", "Hf 0.15"], "Bader_charges_e": ["Si -0.36"], "one_electron_levels_in_the_gap_eV": {"HSE06": ["0.35: up, filled, 47% on Se, 32% on Si, 20% on Hf", "0.02: down, filled, 67% on Se, 17% on Hf, 16% on Si", "1.24: down, empty, 51% on Hf, 37% on Se, 12% on Si"], "r²SCAN+rVV10 with spin–orbit coupling": ["0.13: filled", "0.67: empty"]}, "charge_correction_eV": 0.45, "nearest_atoms": ["Si 0.00 0.00 0.92", "Se -1.18 -0.69 -1.19", "Hf 0.71 -2.29 -0.12", "Hf -1.64 1.76 -0.12", "Hf 2.36 1.36 -0.21", "Se -3.32 0.39 1.56", "Se -1.33 -3.07 1.56", "Se 2.39 -0.92 -1.65", "Se 0.40 2.53 -1.65", "Se 2.27 3.44 1.45", "Se 4.11 0.25 1.46", "Hf -3.30 -1.91 0.15", "Se -1.46 3.68 1.54", "Se 2.46 -3.10 1.54"], "next_states_found": [{"higher_by_eV": {"HSE06": 0.16}, "net_spin_μB": 1, "structure": "One Si lies 0.67 Å inwards and 1.12 Å sideways from a site of Se, with 2 Se at 2.46 Å and 3 Hf at 2.57, 2.68 and 3.42 Å. From it, that site's other neighbours are 1 Hf at 3.61 Å. The sheet bends by 0.3 Å across the cell."}, {"higher_by_eV": {"HSE06": 0.22}, "net_spin_μB": 1, "structure": "One Si lies 0.55 Å beyond the sheet's outer plane of atoms, bridging two atoms, with 2 Se at 2.49 Å and 2 Hf at 3.02 Å. A site of Se is empty, and around it Hf–Hf is 3.81 and 4.13 (×2) Å, against 3.77 Å in the perfect sheet. The sheet bends by 0.2 Å across the cell."}]}, {"charge": 0, "method": "HSE06", "net_spin_μB": 0, "structure": "One Si lies 0.51 Å inwards and 0.46 Å sideways from a site of Se, with 3 Hf at 2.57 (×2) and 2.81 Å and 1 Se at 2.58 Å. The sheet bends by 0.1 Å across the cell.", "Bader_charges_e": ["Si -0.63"], "one_electron_levels_in_the_gap_eV": {"HSE06": ["0.54: filled, 38% on Se, 32% on Si, 30% on Hf"], "r²SCAN+rVV10 with spin–orbit coupling": ["0.30 (×2): filled"]}, "nearest_atoms": ["Si 0.00 0.00 1.09", "Hf 0.65 -2.25 0.04", "Hf -1.63 1.70 0.04", "Se -1.22 -0.70 -1.07", "Hf 2.18 1.26 -0.17", "Se -1.42 -3.15 1.66", "Se -3.44 0.35 1.67", "Se 2.23 3.41 1.46", "Se 4.07 0.23 1.46", "Se 0.30 2.53 -1.63", "Se 2.35 -1.01 -1.64", "Hf -3.33 -1.92 0.25", "Se 2.45 -3.13 1.63", "Se -1.49 3.69 1.63"], "next_states_found": [{"higher_by_eV": {"HSE06": 0.15}, "net_spin_μB": 2, "structure": "One Si lies 0.09 Å sideways from a site of Se, with 3 Hf at 2.69 and 2.73 (×2) Å."}, {"higher_by_eV": {"HSE06": 0.28}, "net_spin_μB": 0, "structure": "One Si lies 0.05 Å inwards and 0.08 Å sideways from a site of Se, with 3 Hf at 2.69 and 2.71 (×2) Å. Its moments are opposed (a broken-symmetry state), so this isn't a true gap between multiplets."}]}, {"charge": -1, "method": "HSE06", "net_spin_μB": 1, "structure": "One Si lies on a site of Se, with 3 Hf at 2.59, 2.61 and 2.66 Å.", "largest_moments_μB": ["Si 0.50", "Hf 0.10", "Hf 0.08", "Se 0.07", "Hf 0.07"], "Bader_charges_e": ["Si -0.96"], "one_electron_levels_in_the_gap_eV": {"HSE06": ["0.26: up, filled, 56% on Se, 23% on Si, 21% on Hf", "0.29: up, filled, 54% on Se, 24% on Si, 21% on Hf", "0.36 (×2): down, filled, 46% on Se, 28% on Si, 26% on Hf", "1.12: down, empty, 44% on Hf, 31% on Se, 25% on Si"], "r²SCAN+rVV10 with spin–orbit coupling": ["0.01: filled", "0.09: filled", "0.18 (×2): filled", "0.54: empty"]}, "charge_correction_eV": 0.43, "nearest_atoms": ["Si 0.00 0.00 1.54", "Hf -0.03 -2.12 0.07", "Hf 1.83 1.09 0.04", "Hf -1.84 1.06 -0.06", "Se 1.86 -1.09 -1.50", "Se -1.89 3.25 1.52", "Se -3.78 0.01 1.53", "Se 3.78 0.01 1.59", "Se 1.89 -3.28 1.61", "Se 1.86 3.30 1.57", "Se -1.94 -3.27 1.59", "Se -1.91 -1.13 -1.59", "Se 0.02 2.22 -1.61"]}, {"charge": -2, "method": "HSE06", "net_spin_μB": 0, "structure": "One Si lies 0.06 Å outwards from a site of Se, with 3 Hf at 2.55 Å.", "Bader_charges_e": ["Si -1.18"], "one_electron_levels_in_the_gap_eV": {"HSE06": ["0.28: filled, 37% on Si, 34% on Hf, 29% on Se", "0.36 (×2): filled, 41% on Se, 30% on Si, 29% on Hf"], "r²SCAN+rVV10 with spin–orbit coupling": ["0.03 (×2): filled", "0.15 (×2): filled", "0.21 (×2): filled"]}, "charge_correction_eV": 1.78, "nearest_atoms": ["Si 0.00 0.00 1.69", "Hf 0.00 -2.03 0.15", "Hf -1.76 1.02 0.15", "Hf 1.76 1.02 0.15", "Se 1.91 -1.10 -1.51", "Se 0.00 2.20 -1.51", "Se -1.91 -1.10 -1.51", "Se -1.90 3.31 1.62", "Se 1.92 -3.30 1.62", "Se 3.82 -0.01 1.62", "Se 1.90 3.31 1.62", "Se -1.92 -3.30 1.62", "Se -3.82 -0.01 1.62"]}], "lowest_neutral_shapes_of_the_search": [{"method": "r²SCAN+rVV10, roughly, in the small cell", "above_the_lowest_eV": 0.0, "net_spin_μB": 2, "structure": "One Si lies 0.08 Å sideways from a site of Se, with 3 Hf at 2.71 (×2) and 2.72 Å."}, {"method": "r²SCAN+rVV10, roughly, in the small cell", "above_the_lowest_eV": 0.15, "net_spin_μB": 0, "structure": "One Si lies 0.45 Å inwards and 0.41 Å sideways from a site of Se, with 3 Hf at 2.57 (×2) and 2.78 Å and 1 Se at 2.67 Å."}, {"method": "r²SCAN+rVV10, roughly, in the small cell", "above_the_lowest_eV": 0.24, "net_spin_μB": 0, "structure": "One Si lies 0.35 Å sideways from a site of Se, with 1 Se at 2.43 Å and 3 Hf at 2.66, 2.69 and 2.74 Å. Of the host's atoms, these have drawn apart: Hf–Se from 2.67 to 3.82 Å."}, {"method": "r²SCAN+rVV10, roughly, in the small cell", "above_the_lowest_eV": 0.45, "net_spin_μB": 0, "structure": "One Si lies 0.21 Å outwards and 0.99 Å sideways from a site of Se, with 1 Se at 2.48 Å and 2 Hf at 2.66 and 2.71 Å. From it, that site's other neighbours are 1 Hf at 3.77 Å."}], "run_times": ["r²SCAN+rVV10 single point in our DFT code (36 atoms): 17 s on 4 vCPUs (AMD EPYC).", "r²SCAN+rVV10 rough relaxations of the search, up to eight in turn, in our DFT code, 19 runs (36 atoms): 42 to 1,160 s each on 4 vCPUs (AMD EPYC 9755).", "relaxations with a learned potential, and not DFT (36 atoms): 5 s on one shared H100.", "relaxations with the learned potential PET-MAD, and not DFT (36 atoms): 61 s on 16 vCPUs (AMD EPYC).", "r²SCAN+rVV10 single point in our DFT code, 7 runs (108 atoms): 53 to 299 s each on 16 vCPUs (AMD EPYC, AMD EPYC 9755, Intel Xeon 6975P-C).", "r²SCAN+rVV10 relaxation in our DFT code, 15 runs (108 atoms): 223 to 1,168 s each on 16 vCPUs (AMD EPYC 9755, Intel Xeon 6975P-C, Intel Xeon Platinum 8488C).", "HSE06 single point in our DFT code (108 atoms): 14 s on one H200.", "HSE06 relaxation in our DFT code, 19 runs (108 atoms): 15 to 54 s each on one H100.", "HSE06 search for a lower electronic state in our DFT code, 6 runs (108 atoms): 45 to 70 s each on one H100.", "r²SCAN+rVV10 search for a lower electronic state in our DFT code, 7 runs (108 atoms): 509 to 1,272 s each on 16 vCPUs (AMD EPYC 9755, Intel Xeon 6975P-C).", "screened hybrid single point in our DFT code (108 atoms): 35 s on one H200.", "screened hybrid single point with a search for a lower electronic state in our DFT code, 5 runs (108 atoms): 64 to 182 s each on one H100.", "rev-vdW-DF2 single point in our DFT code (108 atoms): 38 s on 16 vCPUs (AMD EPYC).", "rev-vdW-DF2 relaxation with a search for a lower electronic state in our DFT code, 5 runs (108 atoms): 127 to 518 s each on 16 vCPUs (AMD EPYC 9755, Intel Xeon 6975P-C).", "r²SCAN+rVV10 spin–orbit single point in our DFT code (108 atoms): 21 s on one H100.", "r²SCAN+rVV10 spin–orbit single point with a search for a lower electronic state in our DFT code, 5 runs (108 atoms): 27 to 68 s each on one H100."]}